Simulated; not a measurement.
{"formula": "LaSe3", "space_group": "Cmcm", "property": "electric field gradients and quadrupole couplings", "method": {"name": "r²SCAN+rVV10", "program": "dft", "known_error": "In our tests on 74 crystals, 83 quadrupole couplings of various elements lay typically 10% from the measured ones, and within 25% four times in five, though small ones can be far off."}, "notes": ["The gradients are for atoms at rest. Vzz is the tensor's principal value of largest size. A coupling is the size of eQVzz/h, for the isotope's tabulated quadrupole moment Q (Stone, IAEA, INDC(NDS)-0833, 2021). A site's number counts its element's sites in the structure's order."], "caution": "Some of these results are doubtful; see the notes after them.", "structure": {"cell": {"a": 4.017, "b": 25.146, "c": 4.028}, "sites": [["La", "4c", 0, 0.1688, 0.25], ["Se", "4c", 0, 0.2954, 0.25], ["Se", "4c", 0, 0.5699, 0.25], ["Se", "4c", 0, 0.9302, 0.25]], "relaxed_in": "r²SCAN+rVV10", "starting_structure": "a calculated one from the Alexandria database"}, "values": {"sites": {"La": {"Vzz_1e21_V_per_m2": 5.06, "asymmetry": 0.0, "Vzz_axis": "along b (towards a neighbouring Se)", "isotope": "139La", "quadrupole_coupling_size_MHz": 25.2, "highest_NQR_line_MHz": 5.4}, "Se1": {"Vzz_1e21_V_per_m2": -2.07, "asymmetry": 0.05}, "Se2": {"Vzz_1e21_V_per_m2": -49.7, "asymmetry": 0.11}, "Se3": {"Vzz_1e21_V_per_m2": -49.5, "asymmetry": 0.1}}}, "ground_state": {"method": "r²SCAN+rVV10", "program": "dft", "energy_above_hull_meV_per_atom": 85, "magnetic_order": "none"}, "notes_on_the_results": {"notes": ["At Se1, Se2 and Se3, a coarser mesh of k-points may change the gradient by up to a quarter, or by 0.04 × 10²¹ V/m² where it is small.", "The remaining notes are on the crystal's structure and ground state.", "Learned potentials relaxed some other structures of this formula and put them higher, and DFT didn't calculate them, so one may still be lower."]}, "run_times": {"this_property": ["r²SCAN+rVV10 single point with electric field gradients, 2 runs (8 atoms): 16 s (960 k-points) and 26 s (1,920 k-points) on 16 vCPUs (AMD EPYC)."]}}